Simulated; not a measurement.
{"formula": "V5S8", "space_group": "C2/m", "property": "electric field gradients and quadrupole couplings", "method": {"name": "r²SCAN", "program": "dft", "known_error": "In our tests on 74 crystals, none a known magnet or with a U, 83 quadrupole couplings lay typically 10% from the measured ones, but small ones can be far off, and in four salts with nearly degenerate d orbitals Fe's Mössbauer splittings were mostly 1.6 to 3 times too large."}, "notes": ["The gradients are for atoms at rest. Vzz is the tensor's principal value of largest size. A coupling is the size of eQVzz/h, for the isotope's tabulated quadrupole moment Q (Stone, IAEA, INDC(NDS)-0833, 2021). A site's number counts its element's sites in the structure's order.", "The remaining notes are on the crystal's structure and ground state.", "r²SCAN can choose the wrong magnetic order, or give one to a crystal that really has none."], "caution": "Some of these results are doubtful; see the notes after them.", "values": {"sites": {"V1": {"Vzz_1e21_V_per_m2": 2.59, "asymmetry": 0.48, "Vzz_axis": "at 56° to its shortest bond (to S)", "isotope": "51V", "quadrupole_coupling_size_MHz": 3.25, "highest_NQR_line_MHz": 0.68}, "V2": {"Vzz_1e21_V_per_m2": -2.68, "asymmetry": 0.84, "Vzz_axis": "at 59° to its shortest bond (to S)", "isotope": "51V", "quadrupole_coupling_size_MHz": 3.37, "highest_NQR_line_MHz": 0.667}, "V3": {"Vzz_1e21_V_per_m2": 2.97, "asymmetry": 0.58, "Vzz_axis": "at 32° to its shortest bond (to S)", "isotope": "51V", "quadrupole_coupling_size_MHz": 3.73, "highest_NQR_line_MHz": 0.772}, "S1": {"Vzz_1e21_V_per_m2": 1.77, "asymmetry": 0.56, "isotope": "33S", "quadrupole_coupling_size_MHz": 2.97, "highest_NQR_line_MHz": 1.56}, "S2": {"Vzz_1e21_V_per_m2": -3.64, "asymmetry": 0.33, "isotope": "33S", "quadrupole_coupling_size_MHz": 6.12, "highest_NQR_line_MHz": 3.11}, "S3": {"Vzz_1e21_V_per_m2": 2.21, "asymmetry": 0.93, "isotope": "33S", "quadrupole_coupling_size_MHz": 3.72, "highest_NQR_line_MHz": 2.11}}}, "structure": {"cell": {"a": 11.388, "b": 6.846, "c": 8.058, "beta": 134.02}, "sites": [["V", "2a", 0, 0, 0], ["V", "4h", 0, 0.2804, 0.5], ["V", "4i", 0.2778, 0, 0.0352], ["S", "4i", 0.0141, 0, 0.3186], ["S", "4i", 0.4435, 0, 0.6577], ["S", "8j", 0.21, 0.2457, 0.1675]], "relaxed_in": "r²SCAN", "starting_structure": "a calculated one from the Materials Project"}, "ground_state": {"method": "r²SCAN", "program": "dft", "energy_above_hull_meV_per_atom": 0, "magnetic_order": "antiferromagnetic"}, "notes_on_the_results": {"notes": ["By Löwdin's projections, V1's d orbitals hold 3.68 electrons, and dxy + dx²−y² − (dxz + dyz)/2 − dz² is +0.22, with z along the axis of Vzz; V2's d orbitals hold 3.71 electrons, and dxy + dx²−y² − (dxz + dyz)/2 − dz² is −0.14, with z along the axis of Vzz; V3's d orbitals hold 3.72 electrons, and dxy + dx²−y² − (dxz + dyz)/2 − dz² is +0.24, with z along the axis of Vzz. These counts move charge from anions to cations, so they compare only between sites with like neighbours, and to about 0.03 electron. A positive imbalance makes Vzz more positive, but uneven p orbitals, which aren't counted, often outweigh it.", "The gradients are those of the magnetic state, whose order, uneven filling of the orbitals or slight distortion can give a site a gradient or an asymmetry that the structure's symmetry forbids. Where it makes a site's atoms differ, the largest is given. Vzz runs from +1.84 to +2.21 at S3. An NQR line leaves out the hyperfine field of that order, which would split it.", "Where the asymmetry is near 1, Vzz's sign and axis say little.", "The remaining notes are on the crystal's structure and ground state.", "Only estimates put some other structures of this formula higher, so one may still be lower. They rest partly on a stored DFT result in the DFT code's r²SCAN+rVV10, shifted by a fit to the scale of the DFT code's r²SCAN, and partly on a structure that a learned potential relaxed, and DFT didn't.", "In its magnetic order, a distortion strains the crystal by up to 0.9% and shifts atoms by up to 0.07 Å, which is averaged out in the structure that is given.", "Calculated moments can open a gap as narrow as this crystal's in one that is really a metal, as r²SCAN's do in TaSe₂, though a real gap may also be wider."]}, "run_times": {"this_property": ["r²SCAN single point with electric field gradients (26 atoms, 90 k-points, spin-polarised): 56 s on 16 vCPUs (AMD EPYC).", "r²SCAN single point (26 atoms, 90 k-points, spin-polarised): 81 s on 16 vCPUs (AMD EPYC).", "Together these used 37 vCPU-minutes."]}}